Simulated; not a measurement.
{"formula": "ZnV3O8", "space_group": "Cm", "property": "relaxed structure and formation energy", "method": {"name": "r²SCAN+U (U = 1 eV on V)", "program": "dft", "known_error": "On oxides and halides with a U in our tests, it missed measured formation enthalpies by 0.03 eV per atom and volumes by 1% on average. Its competing phases and elements may have used any of our builds. Put on one zero, their energies agreed within 0.13 meV per atom in nine of ten, but about one magnetic run in fifty ended in another state."}, "notes": ["The hull is built from a list of measured and predicted phases of these elements, in the same method. Most of those were relaxed by a learned potential and then loosely by DFT, which in a few left the potential's cell as it was.", "The energies of the metals with a U, and of O₂, F₂ and Cl₂, each have a shift that is fitted to measured formation enthalpies.", "A label such as V1 counts that element's sites, in the structure's order.", "The formation energy is relative to hcp Zn, V's fitted energy and O₂'s fitted energy.", "In our tests on six oxides and oxyhalides of Ti or V with one d electron, the gap in r²SCAN with a U was 0.1 to 0.7 eV too narrow in three, but about 0.8 too wide in the three whose measured gaps are only 0.1 to 0.2 eV.", "r²SCAN+U can choose the wrong magnetic order, or give one to a crystal that really has none.", "A U can give moments to a compound with one d electron that really has none, as it does the metal SrVO₃, and VO₂, whose ions really pair."], "caution": "Some of these results are doubtful; see the notes after them.", "values": {"formation_energy_eV_per_atom": -2.213, "energy_above_hull_meV_per_atom": 62, "band_gap_eV": 0.5, "gap_is_direct": false, "least_direct_gap_eV": 0.81, "density_g_per_cm3": 4.19, "volume_Å3_per_atom": 11.45, "magnetic_order": "ferromagnetic", "kind_of_order_is_decided_in_this_method": false, "net_moment_μB_per_formula_unit": 1.0, "dimensions_of_bonding": 3, "is_polar": true, "nearest_neighbours_Å": {"V–O": 1.61, "Zn–O": 1.96}, "neighbours": {"Zn": "6 O at 1.96 to 2.32 Å", "V1 and V2": "6 O (5 at 1.61 to 2.04 and 1 at 2.28 to 2.30 Å) [VO₆ octahedron, uneven bonds, angles 70 to 108°]", "V3": "6 O at 1.76 to 2.08 Å [VO₆ octahedron, uneven bonds, angles 76 to 102°]", "O1": "1 V at 1.61 Å and 1 Zn at 1.96 Å (V–O–Zn 168°)", "O2": "2 V at 1.67 and 2.30 Å and 1 Zn at 1.99 Å", "O3": "3 V (1 at 1.74, 1 at 1.96 and 1 at 2.28 Å, the nearest two 152° apart)", "O4": "2 V at 1.76 and 1.81 Å (172° apart)", "O5": "2 Zn at 1.97 Å and 2 V at 2.02 and 2.08 Å", "O6": "3 V (2 at 1.91 and 1 at 1.97 Å)", "O7": "2 V at 1.85 Å (163° apart) and 1 Zn at 2.22 Å", "O8": "3 V (2 at 1.90 and 1 at 2.04 Å) and 1 Zn at 2.32 Å"}, "shortest_distances_of_other_pairs_Å": {"V–V": 3.06, "Zn–V": 3.09, "Zn–Zn": 3.66}, "lowest_mixture_of_other_formulas": [{"formula": "Zn2V2O7", "space_group": "C2/c", "share_of_atoms": 0.458, "formation_energy_eV_per_atom": -2.153, "structure_is_from": "the Materials Project"}, {"formula": "V3O7", "space_group": "C2/c", "share_of_atoms": 0.278, "formation_energy_eV_per_atom": -2.347, "structure_is_from": "the Materials Project"}, {"formula": "V6O13", "space_group": "C2/m", "share_of_atoms": 0.264, "formation_energy_eV_per_atom": -2.405, "structure_is_from": "the Materials Project"}], "energy_above_that_mixture_meV_per_atom": 61}, "measured": ["Measured on V3ZnO8 (Iba2): volume 12.44 Å³/atom (diffraction)."], "structure": {"cell": {"a": 12.074, "b": 3.658, "c": 6.478, "beta": 106.25}, "sites": [["Zn", "2a", 0, 0, 0], ["V", "2a", 0.101, 0, 0.5708], ["V", "2a", 0.2969, 0, 0.0177], ["V", "2a", 0.4005, 0, 0.5886], ["O", "2a", 0.0706, 0, 0.312], ["O", "2a", 0.1527, 0, 0.9408], ["O", "2a", 0.2511, 0, 0.6509], ["O", "2a", 0.339, 0, 0.3082], ["O", "2a", 0.4421, 0, 0.922], ["O", "2a", 0.566, 0, 0.6085], ["O", "2a", 0.8179, 0, 0.0102], ["O", "2a", 0.9429, 0, 0.6265]], "relaxed_in": "r²SCAN+U (U = 1 eV on V)", "before_relaxation": {"source": "a calculated one from the Alexandria database", "space_group": "Cm", "cell": {"a": 12.328, "b": 3.736, "c": 6.527, "beta": 106.33}, "sites": [["Zn", "2a", 0, 0, 0], ["V", "2a", 0.1017, 0, 0.5742], ["V", "2a", 0.2962, 0, 0.0074], ["V", "2a", 0.403, 0, 0.5859], ["O", "2a", 0.0734, 0, 0.3111], ["O", "2a", 0.1506, 0, 0.9335], ["O", "2a", 0.2523, 0, 0.6548], ["O", "2a", 0.3389, 0, 0.3018], ["O", "2a", 0.443, 0, 0.9191], ["O", "2a", 0.5666, 0, 0.6047], ["O", "2a", 0.817, 0, 0.0034], ["O", "2a", 0.9439, 0, 0.623]]}}, "notes_on_the_results": {"notes": ["A learned potential took the relaxation's first steps, and DFT finished it. Its relaxation looked for no distortion of lower symmetry, except any that an order of spins or orbitals brings. A separate calculation of its harmonic phonons, in the same method, gave an imaginary mode. That may mean that the crystal would distort at 0 K, but in a metal or a magnet it can also be only an error of that calculation. These values are for the structure as given.", "Through its 6 O, Zn shares edges with 5 V, and corners with 2 Zn (Zn–O–Zn 136°) and 2 V. Through its 6 O, V1 shares edges with 1 Zn and 3 V, and corners with 1 Zn and 3 V (V–O–V 147 to 152°). Through its 6 O, V2 shares edges with 2 Zn and 2 V, and corners with 1 Zn and 3 V (V–O–V 163 to 172°). Through its 6 O, V3 shares edges with 2 Zn and 3 V, and corners with 4 V (V–O–V 149 to 172°).", "The crystal lies 62 meV per atom above another structure of this formula, a measured one (COD 1525827) in space group Iba2. That structure has a formation energy of −2.275 eV per atom and 12.3 Å³ per atom, and is listed with 48 atoms in its primitive cell. On its own mesh of k-points, that structure's gap is 1.6 eV in r²SCAN+U (a full calculation may find another magnetic order, and a gap that differs by about 1 eV).", "The magnetic order is undecided, since the lowest states are too close to rank with confidence.", "Occupations of the d shells' natural orbitals, out of 1 for each spin, with U = 1 eV on V: V1, majority 0.38, 0.35, 0.34, 0.32, 0.30 and minority 0.36, 0.33, 0.30, 0.29, 0.22; V2, majority 0.38, 0.33, 0.31 × 2, 0.28 and minority 0.37, 0.32, 0.30 × 2, 0.24; V3, majority 0.90, 0.35, 0.30, 0.29, 0.23 and minority 0.30, 0.28, 0.20, 0.18, 0.11.", "The electrons with a U may settle in several states, and this is the lowest that a search found in this cell.", "The band gap is indirect, from a point near k = (0, 0.45, 0) to the zone-boundary point k = (1, 0, 0). Both edges of the gap belong to the majority spin. The least direct gap within one spin lies at a point near k = (0.04, 0.11, 0.48). Here k is in the reciprocal axes of the conventional cell."]}, "run_times": {"relaxation_and_ground_state": ["The learned potential PET-OMat, first guess at the structure, which DFT may not use (12 atoms): 10 s on 4 vCPUs (AMD EPYC).", "r²SCAN+U single point, 6 runs (12 atoms): from 9 s (36 k-points, spin-polarised, light settings) to 23 s (128 k-points, spin-polarised, light settings) on 4 vCPUs (AMD EPYC), summing to 83 s.", "r²SCAN+U single point, 9 runs (spin-polarised): from 12 s (12 atoms, 240 k-points, light settings) to 1.8 min (48 atoms, 60 k-points, light settings) on 16 vCPUs (AMD EPYC), summing to 4.3 min.", "r²SCAN+U search for the lowest filling of the orbitals, 2 runs (12 atoms, 16 k-points, spin-polarised, light settings): 10 to 22 s each on 4 vCPUs (AMD EPYC).", "r²SCAN+U relaxation (12 atoms, 135 k-points, spin-polarised, 8 steps): 26 s on 16 vCPUs (AMD EPYC).", "r²SCAN+U single point with band energies, 2 runs (12 atoms, 288 k-points, spin-polarised): 17 s (bands at 60 k-points) and 31 s (bands at 283 k-points) on 16 vCPUs (AMD EPYC).", "Together these used 97 vCPU-minutes."]}}